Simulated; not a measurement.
{"formula": "BaYCr2O8", "space_group": "C2", "property": "orbital make-up of the electronic states", "method": {"name": "r²SCAN+U (U = 1 eV on Cr), with Löwdin's projections of the states", "program": "our DFT code", "known_error": "In our tests on eleven compounds of Cr to Ni, VASP's U, which acts on other orbitals than our DFT code's, gave the d states 1 to 9 points more of the valence edge, in one made the lowest empty state another band's, and moved the d states' centre up by up to 0.4 eV and the anion's p down by up to 0.6 in the five where those were compared, while another choice of orbitals often changes a share by 10 to 60% of itself."}, "notes": ["Our DFT code projects the states on free atoms' orbitals, made orthogonal by Löwdin's method, and our own script averages over energy, so counts and shares are approximate.", "A shell's centre is the mean energy of the middle 80% of its filled states, over all its element's atoms, and its marks are the means around their 10% and 90% points. Its count includes its share of the bonds, so a formally empty shell has one too.", "What a shell has below the lowest energy that is counted, as in the 2s bands of N, O and F, is left out, so its count can be short.", "Energies are from the valence-band top, and states are counted down to −12 eV, or −17 for Ba 5p. A shell may have gaps between its marks, so its centre is a mean and needn't be a level. Weight in a distant band can pull a mark far out, and the centre too.", "The U lowers the filled states of the shell that it acts on and raises the empty ones, so these figures depend on its size.", "The shares of the highest filled and the lowest empty state are means over any states that are degenerate with them. Those within 0.3 eV can differ, since a flatter band nearby can outweigh that state.", "The rest of the states lies in shells that aren't named, such as most elements' outer s, or in no orbital, as between the atoms. Most metals' empty p shells aren't projected on, so their neighbours' counts and shares take in part of that weight.", "The empty d shell of Ba is projected on for the shares, and not for the counts.", "The d shells of Ba and Y are wide enough to take in part of the neighbours' states, so their weight in the filled states can be too high.", "These states are calculated without spin–orbit coupling, which would split Ba 5p.", "The remaining notes are on the crystal's structure and ground state.", "r²SCAN+U can choose the wrong magnetic order, or give one to a crystal that really has none.", "With a U, an order of the d orbitals can distort a crystal far more than it really does."], "caution": "The crystal's structure or ground state is in some doubt; see the notes after the results.", "values": {"filled_shells": {"Ba 5p": {"electrons_per_atom": 5.9, "centre_eV": -12.48, "lower_mark_eV": -12.8, "upper_mark_eV": -11.7}, "Y 4d": {"electrons_per_atom": 1.1, "centre_eV": -4.91, "lower_mark_eV": -6.6, "upper_mark_eV": -2.7}, "Cr 3d": {"electrons_per_atom": 3.9, "centre_eV": -5.69, "lower_mark_eV": -6.6, "upper_mark_eV": -3.3}, "O 2p": {"electrons_per_atom": 4.8, "centre_eV": -4.3, "lower_mark_eV": -6.2, "upper_mark_eV": -2.7}}, "shares_within_0.3_eV_of_the_valence_band_top_percent": {"Cr 3d": 47, "O 2p": 43, "Y 4d": 4, "Ba 5d": 1, "the rest": 5}, "shares_within_0.3_eV_of_the_conduction_band_bottom_percent": {"Cr 3d": 54, "O 2p": 37, "Y 4d": 3, "Ba 5d": 1, "the rest": 5}, "shares_of_the_highest_filled_state_percent": {"Cr 3d": 47, "O 2p": 44, "Y 4d": 3, "Ba 5d": 1, "the rest": 6}, "shares_of_the_lowest_empty_state_percent": {"Cr 3d": 54, "O 2p": 34, "Y 4d": 5, "Ba 5d": 1, "the rest": 6}}, "structure": {"cell": {"a": 17.82, "b": 5.642, "c": 9.703, "beta": 122.14}, "sites": [["Ba", "2a", 0, 0, 0], ["Ba", "2b", 0, 0.3809, 0.5], ["Y", "4c", 0.2459, 0.4455, 0.7592], ["Cr", "4c", 0.1118, 0.9321, 0.7808], ["Cr", "4c", 0.12, 0.4662, 0.2852], ["O", "4c", 0.0052, 0.9899, 0.6834], ["O", "4c", 0.0136, 0.4422, 0.1753], ["O", "4c", 0.138, 0.6682, 0.7336], ["O", "4c", 0.148, 0.7263, 0.2478], ["O", "4c", 0.1503, 0.94, 0.9844], ["O", "4c", 0.1531, 0.4491, 0.479], ["O", "4c", 0.1577, 0.1574, 0.7312], ["O", "4c", 0.1628, 0.2468, 0.236]], "relaxed_in": "r²SCAN+U (U = 1 eV on Cr)", "starting_structure": "a calculated one from the Alexandria database"}, "ground_state": {"method": "r²SCAN+U", "program": "our DFT code", "energy_above_hull_meV_per_atom": 87, "magnetic_order": "antiferromagnetic", "kind_of_order_is_decided_in_this_method": false}, "notes_on_the_results": {"notes": ["The highest energy at which Ba 5p holds most of the states is −12.20 eV, and the next band begins 5.35 eV above that.", "The remaining notes are on the crystal's structure and ground state.", "The crystal's relaxation began in space group P-3m1 with 12 atoms in the primitive cell, and didn't keep that symmetry.", "Against the structure on which the magnetic orders were first compared, the lowest one's relaxation shifts atoms by up to 0.41 Å.", "The electrons with a U may settle in several states, and this is the lowest that a search found in this cell.", "In our tests on oxides of tetravalent or pentavalent Cr, so narrow a gap in r²SCAN with a U was typically a quarter of HSE06's. So it may be several times too narrow, though the only one that we could set against measurement was too wide."]}, "run_times": {"this_property": ["Our DFT code, r²SCAN+U single point with density of states, 2 runs (48 atoms, 6×6×6 k-mesh, 11×11×11 k-mesh for the density of states, spin-polarised): 36 min each on 32 vCPUs (AMD EPYC).", "Of these, the runs added for the analysis of the shells (methods run: r²SCAN+U) used 19 vCPU-hours.", "Of these, the runs added for the analysis of the band edges (methods run: r²SCAN+U) used 19 vCPU-hours.", "A calculation may also rest on runs that weren't added for it."]}}